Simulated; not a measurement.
{"fragment": "flake-C13", "formula": "C13", "abbreviations": {"flake-C13": "three fused rings of six bare carbon atoms, around one that they share, C13"}, "face": "Mo(110)", "about": "Part of a survey of atoms and small clusters of C, B, Si and P, some with N or O, which a precursor or co-reactant might leave in the thermal atomic layer deposition of Mo on itself. The slab was cut from the crystal at rev-vdW-DF2's lattice (a = 3.149 Å), and is 6.7 Å thick, with its lowest 50% of atoms held. In rev-vdW-DF2's tests of this slab with Cl, CO and an adatom, a finer k-mesh than the energies' moved an energy of adsorption by up to 0.03 eV (1.5%), a wider cell (where the site was the same) by 0.02 eV (0.8%), and more held layers by 0.02 eV (0.9%), where the percentages are of those energies' mean size. ", "method": "Plane-wave PAW DFT. rev-vdW-DF2 made the structures and vibrations, from starts that learned potentials proposed, and r²SCAN+rVV10, optB88-vdW and RPBE are single points on those structures. optB88-vdW is close kin to rev-vdW-DF2, so their agreement shows little, and RPBE has no dispersion, so it binds large fragments too weakly. A star marks what is adsorbed. Each fragment is alone in its cell on a clean face, where a film that grows is crowded and rough. Energies are electronic, with no zero-point energy unless they say so. The slab is Mo100, with its lowest 50 atoms held, in a cell of 1.75 nm² by 22.5 Å, with a dipole correction. Its k-mesh is 2×2 shifted for structures and 3×3 for energies, which are extrapolated from a Gaussian smearing of 0.2 eV. Each energy had a search for lower electronic states. rev-vdW-DF2's also tested for a magnet, and the other methods have spin only where it found one. Free molecules and solids were relaxed in rev-vdW-DF2 too, in cells and meshes of their own, and each method has one cutoff for them and the slab. Atoms count as bonded within 1.22 times the sum of their covalent radii plus 0.1 Å, and hollows of different stacking aren't told apart. Wavenumbers are with the slab held still, so by the reduced mass the stretch of a bond to one of its atoms is too low, by up to about half where that atom is much the lighter.", "search": "The learned potential PET-MAD relaxed 112 starts, which were made by docking it at random sites. It then tried 96 changes to the lowest. Another learned potential relaxed 144 more starts. DFT relaxed 2 of the proposed structures.", "known_errors": ["Against 9 binding energies of H, O and small molecules on Ru, Rh and Ir, derived from measurements, the mean absolute error was 0.33 eV (29% of the mean size) in rev-vdW-DF2, 0.49 (43%) in r²SCAN+rVV10, 0.33 (29%) in optB88-vdW and 0.29 (25%) in RPBE. In rev-vdW-DF2, all of them were too strong. RPBE's error is mostly that of NH₃ and two alkanes, which it binds too weakly or not at all. In rev-vdW-DF2, 7 differences between them of over 0.2 eV (0.61 on average) were 25% off, and 100% had the right sign. So rev-vdW-DF2 missed our pass mark (0.2 eV and 25%, with differences under 50% off and 85% right in sign). Trends between faces are barely tested. No measured case had a halogen, a precursor or a large ligand, or was on Mo or a compound.", "No measured case had B, Si, P, a bare cluster or a C–C scission, and the error in an energy of formation grows with each atom.", "A random 75 early fragments were searched again, about three times as hard and from another seed. In rev-vdW-DF2 that found a state over 0.1 eV lower (3% of a mean formation energy) in 6 of them, by at most 0.8 eV. The larger ones among them had had about 50 to 65 starts on PET-MAD, where later ones have 112."], "first_starts_that_became_something_else_on_PET-MAD": {"[C]1[C][C][C]23[C][C][C][C]2[C][C][C][C]3[C]1*": 2, "[C][C]1[C]([C])[C]2[C][C][C][C][C]2[C]1[C]* + C*": 1}, "formation_energy_eV": {"reaction": "13 CH4(g) → flake-C13* + 26 H2(g)", "rev-vdW-DF2": 16.8, "r²SCAN+rVV10": 18.88, "optB88-vdW": 17.36, "RPBE": 21.14, "range": "4.34 eV, 23% of their mean size (2.08 eV without RPBE)", "signs": "agree"}, "formation_energy_per_atom_eV": {"rev-vdW-DF2": 1.29, "r²SCAN+rVV10": 1.45, "optB88-vdW": 1.34, "RPBE": 1.63}, "in_rev-vdW-DF2": {"bonded": "C to 3 Mo (×9); C to 2 Mo (×3); C to 1 Mo", "bonds_to_the_slab_Å": {"C1–Mo(s)": [2.19, 2.31, 2.31], "C2–Mo(s)": [2.18, 2.24, 2.54], "C3–Mo(s)": [2.44, 2.58], "C4–Mo(s)": [2.21, 2.21], "C5–Mo(s)": [2.15, 2.19, 2.68], "C6–Mo(s)": [2.22, 2.3, 2.5], "C7–Mo(s)": [2.43, 2.68, 2.69], "C8–Mo(s)": [2.23, 2.29, 2.5], "C9–Mo(s)": [2.15, 2.19, 2.66], "C10–Mo(s)": [2.21, 2.21, 2.69], "C11–Mo(s)": [2.45, 2.57], "C12–Mo(s)": [2.18, 2.25, 2.52], "C13–Mo(s)": [2.49]}, "own_bonds_Å": {"C1–C2": 1.44, "C2–C3": 1.48, "C3–C4": 1.49, "C4–C5": 1.46, "C5–C6": 1.45, "C6–C7": 1.47, "C7–C8": 1.47, "C8–C9": 1.45, "C9–C10": 1.46, "C10–C11": 1.49, "C1–C12": 1.44, "C11–C12": 1.48, "C3–C13": 1.47, "C7–C13": 1.5, "C11–C13": 1.47}, "bader_charge_e": -4.67, "bader_charges_e": {"C1": -0.5, "C2": -0.48, "C3": -0.09, "C4": -0.46, "C5": -0.46, "C6": -0.48, "C7": -0.08, "C8": -0.48, "C9": -0.47, "C10": -0.47, "C11": -0.09, "C12": -0.48, "C13": -0.13}, "work_function_eV": {"clean": 4.84, "with_it": 4.86}, "d_band_centre_of_the_bonded_atoms_when_clean_eV": -0.2, "largest_move_of_a_slab_atom_Å": 0.19, "wavenumbers_cm-1": "145 164 226 281 372 388 422 424 436 437 458 476 489 505 535 553 555 562 598 606 625 648 701 738 739 891 894 974 982 1004 1021 1097 1109 1124 1153 1159 1184 1188 1205", "poses_and_their_eV_above_it_on_the_structures_mesh": [["C to 3 Mo (×9); C to 2 Mo (×3); C to 1 Mo", 0.0], ["C to 3 Mo (×2); C to 2 Mo (×8); C to 1 Mo (×3)", 0.76]], "structure_Å": "C1 0.00 0.00 1.55; C2 1.29 0.63 1.62; C3 2.49 -0.18 1.89; C4 3.81 0.44 1.61; C5 5.00 -0.40 1.59; C6 4.84 -1.84 1.65; C7 3.55 -2.51 1.91; C8 3.35 -3.94 1.65; C9 2.05 -4.58 1.59; C10 0.85 -3.74 1.61; C11 1.00 -2.29 1.89; C12 -0.16 -1.43 1.61; C13 2.32 -1.64 1.98; Mo(s) 1.19 -0.83 -0.08; Mo(s) 0.21 1.83 0.15; Mo(s) -1.65 -0.79 0.15; Mo(s) 2.95 1.81 0.11; Mo(s) 3.87 -0.85 -0.18; Mo(s) 6.61 -0.86 0.18; Mo(s) 5.66 1.71 0.09; Mo(s) 4.90 -3.45 0.12; Mo(s) 2.10 -3.35 -0.18; Mo(s) 3.02 -5.93 0.17; Mo(s) 0.29 -5.89 0.09; Mo(s) -0.72 -3.37 0.11"}, "run_times": ["a search for a fragment's poses with the learned potential PET-MAD (113 atoms): 1,077 s on 16 vCPUs (Intel Xeon).", "relaxations with a learned potential, and not DFT (113 atoms): 17 s on one shared H100.", "rev-vdW-DF2 relaxation of a slab, 3 runs (100 to 113 atoms): 112 to 276 s each on 16 vCPUs (AMD EPYC, Intel Xeon).", "rev-vdW-DF2 single point on a slab, with a search for lower electronic states, 3 runs (100 to 113 atoms): 68 to 989 s each on 16 vCPUs (AMD EPYC, Intel Xeon).", "r²SCAN+rVV10 single point on a slab, with a search for lower electronic states, 2 runs (100 to 113 atoms): 467 to 548 s each on 16 vCPUs (AMD EPYC, Intel Xeon).", "optB88-vdW single point on a slab, with a search for lower electronic states, 2 runs (100 to 113 atoms): 94 to 147 s each on 16 vCPUs (AMD EPYC).", "RPBE single point on a slab, with a search for lower electronic states, 2 runs (100 to 113 atoms): 85 to 165 s each on 16 vCPUs (AMD EPYC, Intel Xeon).", "rev-vdW-DF2 force constants of an adsorbate by finite differences in the DFT code, 3 runs (113 atoms): 842 to 1,295 s each on 16 vCPUs (AMD EPYC, Intel Xeon)."]}